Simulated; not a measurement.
{"formula": "Sr8AgGa2", "space_group": "Cm", "property": "magnetic ground state among collinear orders", "method": {"name": "r²SCAN", "program": "dft", "known_error": "On metals with no moment on V to Ni or in an f shell in our tests, it told rightly whether a magnet has a net moment or is an antiferromagnet in 4 of 7, gave moments to 7 of 18 that have no magnetic order, and made weak magnets' moments several times too large. Its competing phases and elements may have used any of our builds. Put on one zero, their energies agreed within 0.13 meV per atom in nine of ten, but about one magnetic run in fifty ended in another state."}, "notes": ["The moments are spins alone, and a site's is that within a sphere whose radius is about 0.4 of its atom's shortest bond.", "A label such as Sr3 counts that element's sites, in the structure's order.", "The polarisation is averaged over about 0.1 eV."], "caution": "Some of these results are doubtful; see the notes after them.", "structure": {"cell": {"a": 9.921, "b": 14.368, "c": 6.913, "beta": 108.27}, "sites": [["Sr", "2a", 0, 0, 0], ["Sr", "2a", 0.2659, 0, 0.592], ["Sr", "4b", 0.1276, 0.2885, 0.7838], ["Sr", "4b", 0.3362, 0.3673, 0.3895], ["Sr", "4b", 0.4229, 0.1352, 0.1795], ["Ag", "2a", 0.6356, 0, 0.9924], ["Ga", "4b", 0.1345, 0.1862, 0.3009]], "relaxed_in": "r²SCAN", "starting_structure": "a calculated one from the Alexandria database"}, "values": {"magnetic_order": "ferromagnetic", "kind_of_order_is_decided_in_this_method": false, "net_moment_μB_per_formula_unit": 0.88, "magnetisation_T": 0.022, "site_moments_μB": {"Sr3": 0.05, "Ga": -0.07}, "spin_polarisation_at_fermi_level_percent": 35, "list_of_orders": [{"order": "parallel spins", "energy_meV_per_magnetic_atom": 0}, {"order": "no moments", "energy_meV_per_magnetic_atom": 12.7}]}, "ground_state": {"method": "r²SCAN", "program": "dft", "energy_above_hull_meV_per_atom": 87}, "notes_on_the_results": {"notes": ["By their coarse meshes of k-points, the list's energies can be several meV off.", "The magnetic order is undecided, since no order with opposed spins was tried. The values are for parallel spins. DFT often gives a metal weak moments that the real one lacks, so this one's may not be real.", "This is the lowest state found from two collinear starts. The list's distances and energies, per magnetic atom, are from rougher runs with fewer k-points, on the structure relaxed from parallel spins. With the two compared states relaxed and with the full k-points, the best other state lies 13.2 meV per magnetic atom higher. Most of the moment lies outside the spheres of the atoms that count as magnetic, so these energies aren't couplings between those atoms' spins. The atoms that count as magnetic here are 1/4 of the Sr and all of the Ga."]}}